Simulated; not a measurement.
{"material": "amorphous MgO on In₂AsP", "family": "amorphous insulators on silicon, germanium and other cubic channels", "design": {"channel": "In2AsP", "host": "Mg", "guest": null, "share": 0.4, "nitrogen": 0}, "what": "one periodic stack of amorphous MgO and In₂AsP(001), with two interfaces", "formula": "In48Mg95As20O107P20", "method": "A stack is periodic, with two abrupt interfaces on In₂AsP(001), and has no native oxide, interlayer, hydrogen or fixed charge. Both of the channel's faces end in In. The insulator has just enough extra anions to take the electrons of the faces' cut bonds. The channel is an unstrained, ordered cell of eight atoms, and not a random alloy. The insulator was melted and quenched between the faces by the learned potential PET-MAD, with every mass set to 25 u, under restraints that keep the channel whole, its back bonds free of anions, the anions apart and the film unpolarised. Then r²SCAN relaxed it for up to about eight steps at one k-point, with the channel's inner planes held, and lined up the two sides by the potentials at their atoms. The insulator's edges are medians over 6 cells of the glass alone, which PET-MAD quenched and r²SCAN relaxed. They are from PBE0 with 1/ε∞ of exact exchange, in one snapshot of PET-MAD's zero-point and 300 K vibrations. The channel's edges are HSE06's at r²SCAN's lattice, with the valence edge raised as spin–orbit coupling raises r²SCAN's. The code is our DFT code, but for the channel's lattice and spin–orbit shift and the glass's ε∞, which are VASP's.", "check_against_measurements": {"summary": "This method failed its check, against internal photoemission from one group on 12 channels and photoemission from seven groups on silicon. Between channels, a change in the insulator's conduction edge over the channel's valence edge was 0.68 eV off (root mean square), where 0.5 was allowed and predicting no change gives 0.70. A change of insulator was 0.69 eV off for electrons, against 0.64, and 0.87 for holes, against 0.92. Without silica, both were about twice as far off as predicting no change. Against internal photoemission, the conduction edges of insulators other than silica lay 0.5 eV too low on silicon, on average, and 0.5 eV too high on germanium. Barriers for holes were 0.7 eV too high on average, and Al₂O₃'s and HfO₂'s on silicon 0.9 to 2.3 eV too high. Nine of the alloy channels weren't compared, SiGe among them. The channel's gap, which the barrier for electrons subtracts, is unchecked, as are the density, the permittivity and the bonds.", "properties": {}}, "caveats": ["The potential feels no long-range field, and it sets where the ions near the interface end up, and so the interface's dipole. Melting eight pairs again in r²SCAN moved their mean barriers by up to 0.7 eV, and the standard errors leave that out.", "A stack has a gap if r²SCAN gives it over 0.3 eV at its one k-point. The others are averaged in, and the mean is unsound if they are the majority.", "By our own rule, a cell is partly crystallised if its cations' strongest Bragg peak is over half a perfect crystal's. Glassy ones have 0.15 to 0.4 of it, and some lie between.", "The hybrid's gaps of these glasses can miss those of real films by about 2 eV either way. Silica's is 9.9 eV against a measured 8.9 (Afanas'ev and Stesmans, 2000)."], "this_stack": {"electron_barrier_ev": 2.503, "hole_barrier_ev": 2.414, "r2scan_gap_at_one_k_point_ev": 1.512}, "mean_of_all_stacks": {"electron_barrier_ev": 2.542, "hole_barrier_ev": 2.375, "percent_with_a_gap": 100.0}, "partly_crystallised": false, "strongest_bragg_peak_of_the_cations": 0.22, "mean_atom_of_the_channel_faces": {"bonds_to_insulator_anions": 2.25, "bonds_to_insulator_cations": 0.875, "bonds_along_the_face": 0.0, "share_with_under_four_bonds": 0.0}, "largest_force_left_ev_angstrom": 0.235, "quench_ps": 14.1, "structure_from_learned_potential": {"lattice_angstrom": [[12.012, 0.0, 0.0], [0.0, 12.012, 0.0], [0.0, 0.0, 34.59]], "sites_fractional": [["In", 0.0416, 0.0305, 0.4341], ["In", 0.2504, 0.2423, 0.4313], ["In", 0.0216, 0.5129, 0.4437], ["In", 0.2319, 0.7576, 0.4299], ["In", 0.5238, 0.0333, 0.4343], ["In", 0.7458, 0.264, 0.4288], ["In", 0.5334, 0.5269, 0.4374], ["In", 0.7562, 0.7358, 0.427], ["P", 0.1267, 0.3807, 0.3958], ["As", 0.387, 0.1324, 0.3865], ["P", 0.1223, 0.8838, 0.3864], ["As", 0.3827, 0.633, 0.3949], ["P", 0.6253, 0.391, 0.389], ["As", 0.884, 0.1315, 0.3934], ["P", 0.63, 0.8816, 0.3943], ["As", 0.8928, 0.613, 0.3897], ["In", 0.0086, 0.2569, 0.348], ["In", 0.2513, 0.0047, 0.346], ["In", 0.0062, 0.7514, 0.3458], ["In", 0.2509, 0.5034, 0.3496], ["In", 0.5115, 0.2587, 0.3451], ["In", 0.7517, 0.0037, 0.3484], ["In", 0.5077, 0.757, 0.3482], ["In", 0.752, 0.5059, 0.3454], ["P", 0.125, 0.125, 0.3039], ["As", 0.375, 0.375, 0.3039], ["P", 0.125, 0.625, 0.3039], ["As", 0.375, 0.875, 0.3039], ["P", 0.625, 0.125, 0.3039], ["As", 0.875, 0.375, 0.3039], ["P", 0.625, 0.625, 0.3039], ["As", 0.875, 0.875, 0.3039], ["In", 0.004, 0.0, 0.2604], ["In", 0.246, 0.25, 0.2604], ["In", 0.004, 0.5, 0.2604], ["In", 0.246, 0.75, 0.2604], ["In", 0.504, 0.0, 0.2604], ["In", 0.746, 0.25, 0.2604], ["In", 0.504, 0.5, 0.2604], ["In", 0.746, 0.75, 0.2604], ["P", 0.125, 0.375, 0.217], ["As", 0.375, 0.125, 0.217], ["P", 0.125, 0.875, 0.217], ["As", 0.375, 0.625, 0.217], ["P", 0.625, 0.375, 0.217], ["As", 0.875, 0.125, 0.217], ["P", 0.625, 0.875, 0.217], ["As", 0.875, 0.625, 0.217], ["In", 0.004, 0.25, 0.1736], ["In", 0.246, 0.0, 0.1736], ["In", 0.004, 0.75, 0.1736], ["In", 0.246, 0.5, 0.1736], ["In", 0.504, 0.25, 0.1736], ["In", 0.746, 0.0, 0.1736], ["In", 0.504, 0.75, 0.1736], ["In", 0.746, 0.5, 0.1736], ["P", 0.125, 0.125, 0.1302], ["As", 0.375, 0.375, 0.1302], ["P", 0.125, 0.625, 0.1302], ["As", 0.375, 0.875, 0.1302], ["P", 0.625, 0.125, 0.1302], ["As", 0.875, 0.375, 0.1302], ["P", 0.625, 0.625, 0.1302], ["As", 0.875, 0.875, 0.1302], ["In", 0.0117, 0.9963, 0.0855], ["In", 0.2497, 0.2436, 0.0825], ["In", 0.0122, 0.4905, 0.0887], ["In", 0.2488, 0.7502, 0.0847], ["In", 0.4986, 0.0023, 0.0849], ["In", 0.7491, 0.2477, 0.0878], ["In", 0.5065, 0.4958, 0.0856], ["In", 0.7539, 0.7412, 0.0898], ["P", 0.1127, 0.3618, 0.0424], ["As", 0.3774, 0.1089, 0.0296], ["P", 0.1257, 0.8683, 0.0364], ["As", 0.3822, 0.6247, 0.0401], ["P", 0.6307, 0.3651, 0.0414], ["As", 0.889, 0.1343, 0.0445], ["P", 0.631, 0.8661, 0.0494], ["As", 0.8859, 0.6196, 0.0477], ["In", 0.9811, 0.2519, 0.9874], ["In", 0.2503, 0.9549, 0.9821], ["In", 0.0022, 0.7321, 0.9957], ["In", 0.227, 0.5022, 0.0056], ["In", 0.5464, 0.2218, 0.9935], ["In", 0.7672, 0.9852, 0.0124], ["In", 0.5419, 0.7294, 0.0019], ["In", 0.7683, 0.4886, 0.0036], ["Mg", 0.4667, 0.403, 0.6446], ["O", 0.8891, 0.4597, 0.8167], ["Mg", 0.0937, 0.1406, 0.7366], ["Mg", 0.8475, 0.057, 0.7768], ["O", 0.6905, 0.8363, 0.8324], ["O", 0.4115, 0.5655, 0.6535], ["O", 0.5691, 0.834, 0.9537], ["Mg", 0.4532, 0.5043, 0.782], ["Mg", 0.6761, 0.152, 0.8609], ["Mg", 0.0867, 0.8129, 0.579], ["Mg", 0.9677, 0.0529, 0.5243], ["Mg", 0.0283, 0.6073, 0.6292], ["Mg", 0.4792, 0.5948, 0.5258], ["O", 0.6089, 0.1784, 0.4548], ["O", 0.8022, 0.6218, 0.5441], ["O", 0.741, 0.8708, 0.6004], ["O", 0.5044, 0.0619, 0.8176], ["Mg", 0.9561, 0.4214, 0.6747], ["O", 0.0636, 0.8124, 0.9177], ["O", 0.0203, 0.9668, 0.5693], ["O", 0.1247, 0.6447, 0.4597], ["Mg", 0.9057, 0.9204, 0.6066], ["Mg", 0.814, 0.1589, 0.5888], ["O", 0.1849, 0.0436, 0.7778], ["Mg", 0.8943, 0.996, 0.8494], ["O", 0.9138, 0.5804, 0.6715], ["O", 0.6687, 0.6186, 0.9772], ["O", 0.8672, 0.8722, 0.9799], ["O", 0.9438, 0.2766, 0.5835], ["O", 0.4971, 0.5067, 0.5752], ["O", 0.4409, 0.0818, 0.9185], ["O", 0.5131, 0.992, 0.5733], ["Mg", 0.2152, 0.7083, 0.7783], ["O", 0.2773, 0.0822, 0.5406], ["O", 0.4765, 0.6041, 0.9224], ["Mg", 0.7821, 0.0865, 0.927], ["O", 0.4328, 0.7666, 0.6973], ["Mg", 0.7715, 0.7434, 0.9606], ["O", 0.7119, 0.6167, 0.6244], ["Mg", 0.9166, 0.2736, 0.5207], ["O", 0.2229, 0.3447, 0.5605], ["Mg", 0.5202, 0.2545, 0.7991], ["O", 0.1249, 0.6043, 0.9695], ["O", 0.588, 0.789, 0.7669], ["Mg", 0.7155, 0.7084, 0.5083], ["Mg", 0.6339, 0.0966, 0.7212], ["Mg", 0.6592, 0.3379, 0.9074], ["Mg", 0.2906, 0.0688, 0.9024], ["O", 0.5297, 0.2185, 0.74], ["Mg", 0.5507, 0.7461, 0.8235], ["O", 0.9556, 0.7614, 0.6127], ["Mg", 0.017, 0.3913, 0.8421], ["Mg", 0.1724, 0.2914, 0.6729], ["Mg", 0.227, 0.3435, 0.9245], ["Mg", 0.4427, 0.8304, 0.7498], ["Mg", 0.1933, 0.9394, 0.7295], ["Mg", 0.654, 0.6531, 0.7455], ["O", 0.77, 0.2298, 0.9014], ["Mg", 0.6528, 0.5649, 0.5757], ["O", 0.1511, 0.8122, 0.8354], ["O", 0.6784, 0.7107, 0.6937], ["Mg", 0.2069, 0.6927, 0.5108], ["O", 0.6934, 0.4833, 0.8849], ["O", 0.983, 0.512, 0.5841], ["Mg", 0.8082, 0.7147, 0.5927], ["Mg", 0.9764, 0.95, 0.9411], ["Mg", 0.2474, 0.5078, 0.6498], ["O", 0.0473, 0.1913, 0.5105], ["O", 0.2566, 0.6671, 0.8817], ["O", 0.3824, 0.3624, 0.7997], ["Mg", 0.5908, 0.4433, 0.8419], ["Mg", 0.742, 0.4973, 0.6683], ["Mg", 0.8499, 0.417, 0.5924], ["O", 0.5891, 0.7075, 0.5425], ["O", 0.0116, 0.2625, 0.69], ["O", 0.0596, 0.7228, 0.5329], ["Mg", 0.5838, 0.8406, 0.5773], ["O", 0.3092, 0.3584, 0.6531], ["O", 0.1594, 0.0217, 0.932], ["Mg", 0.4488, 0.0853, 0.5329], ["O", 0.4746, 0.8168, 0.8697], ["O", 0.1938, 0.0916, 0.4524], ["Mg", 0.4419, 0.2441, 0.9], ["O", 0.5412, 0.2252, 0.5288], ["Mg", 0.7165, 0.2627, 0.6603], ["Mg", 0.9848, 0.7988, 0.4901], ["O", 0.5995, 0.9709, 0.6816], ["O", 0.1172, 0.5824, 0.8035], ["O", 0.7924, 0.4016, 0.7255], ["Mg", 0.5449, 0.7059, 0.6581], ["O", 0.1132, 0.8117, 0.7523], ["O", 0.7807, 0.3166, 0.4846], ["Mg", 0.3842, 0.6259, 0.5977], ["Mg", 0.7755, 0.4597, 0.7779], ["O", 0.2667, 0.2198, 0.8885], ["Mg", 0.639, 0.6064, 0.9176], ["Mg", 0.41, 0.606, 0.711], ["O", 0.7151, 0.4139, 0.558], ["Mg", 0.6062, 0.3775, 0.7296], ["O", 0.0334, 0.0067, 0.7125], ["O", 0.8481, 0.8713, 0.6948], ["O", 0.6685, 0.6083, 0.4637], ["O", 0.4564, 0.7783, 0.6118], ["Mg", 0.0692, 0.1552, 0.9058], ["O", 0.7699, 0.0742, 0.8255], ["Mg", 0.7006, 0.9944, 0.6379], ["Mg", 0.5598, 0.9981, 0.9439], ["Mg", 0.3011, 0.2693, 0.6049], ["Mg", 0.9647, 0.5915, 0.5374], ["O", 0.8278, 0.37, 0.6442], ["O", 0.5327, 0.3207, 0.9429], ["O", 0.9705, 0.4714, 0.8917], ["O", 0.3182, 0.5986, 0.5364], ["O", 0.9435, 0.4783, 0.4957], ["Mg", 0.5597, 0.3498, 0.566], ["Mg", 0.219, 0.4595, 0.785], ["Mg", 0.105, 0.6689, 0.8526], ["O", 0.0752, 0.3001, 0.9394], ["O", 0.1495, 0.3348, 0.8138], ["O", 0.6263, 0.3928, 0.7897], ["O", 0.6759, 0.1499, 0.6193], ["O", 0.3077, 0.4044, 0.9676], ["Mg", 0.1394, 0.9177, 0.8792], ["O", 0.397, 0.9902, 0.7394], ["O", 0.4632, 0.2774, 0.6034], ["O", 0.745, 0.7216, 0.9051], ["Mg", 0.8808, 0.261, 0.7284], ["Mg", 0.8217, 0.7748, 0.8092], ["O", 0.5411, 0.5361, 0.7354], ["O", 0.3093, 0.5711, 0.7555], ["Mg", 0.9699, 0.8676, 0.7346], ["Mg", 0.201, 0.2195, 0.5203], ["O", 0.4334, 0.0191, 0.4825], ["O", 0.928, 0.6847, 0.8472], ["Mg", 0.9948, 0.1955, 0.6342], ["O", 0.8207, 0.1326, 0.5337], ["Mg", 0.8299, 0.7192, 0.673], ["Mg", 0.6894, 0.191, 0.5082], ["O", 0.1004, 0.4307, 0.6457], ["O", 0.395, 0.0497, 0.6398], ["O", 0.8865, 0.0656, 0.6317], ["Mg", 0.2741, 0.9881, 0.4893], ["Mg", 0.4787, 0.9876, 0.8685], ["Mg", 0.3811, 0.1523, 0.731], ["Mg", 0.0863, 0.9219, 0.8015], ["O", 0.9617, 0.177, 0.7701], ["Mg", 0.3831, 0.9289, 0.5994], ["O", 0.4989, 0.5814, 0.8308], ["O", 0.3045, 0.9697, 0.8592], ["Mg", 0.9139, 0.3146, 0.9077], ["Mg", 0.4303, 0.9378, 0.6837], ["O", 0.6415, 0.0167, 0.8948], ["Mg", 0.9116, 0.7573, 0.9], ["Mg", 0.7024, 0.8676, 0.8863], ["O", 0.2553, 0.9162, 0.6792], ["Mg", 0.7765, 0.471, 0.5064], ["O", 0.4789, 0.4583, 0.4902], ["Mg", 0.1661, 0.0361, 0.5809], ["Mg", 0.8894, 0.0343, 0.6883], ["Mg", 0.6464, 0.9715, 0.8031], ["O", 0.3478, 0.8112, 0.7935], ["O", 0.5629, 0.2791, 0.8604], ["O", 0.3568, 0.4139, 0.8886], ["Mg", 0.3179, 0.4341, 0.5248], ["O", 0.0024, 0.9521, 0.4828], ["O", 0.8788, 0.3961, 0.9676], ["Mg", 0.5164, 0.1267, 0.6124], ["O", 0.162, 0.1652, 0.6232], ["O", 0.198, 0.6501, 0.6271], ["O", 0.9193, 0.9069, 0.7916], ["O", 0.226, 0.8865, 0.5971], ["Mg", 0.289, 0.3205, 0.8438], ["O", 0.8291, 0.7792, 0.4778], ["O", 0.91, 0.6583, 0.9511], ["Mg", 0.9542, 0.5955, 0.7962], ["O", 0.2358, 0.1734, 0.7066], ["O", 0.7139, 0.9941, 0.7532], ["O", 0.9967, 0.2451, 0.8653], ["O", 0.6091, 0.384, 0.6714], ["Mg", 0.254, 0.7923, 0.6455], ["O", 0.3128, 0.2993, 0.4848], ["O", 0.86, 0.9277, 0.8989], ["Mg", 0.3398, 0.9907, 0.799], ["Mg", 0.1951, 0.7168, 0.9325], ["Mg", 0.4802, 0.2889, 0.4823], ["Mg", 0.0818, 0.3847, 0.5884], ["Mg", 0.2448, 0.0687, 0.6615], ["Mg", 0.4334, 0.455, 0.9401], ["Mg", 0.6856, 0.8669, 0.7182], ["O", 0.3118, 0.8207, 0.9511], ["Mg", 0.843, 0.5417, 0.8657], ["Mg", 0.4448, 0.7685, 0.9225], ["Mg", 0.3876, 0.571, 0.8742], ["Mg", 0.989, 0.5151, 0.9453], ["O", 0.2565, 0.8272, 0.4831], ["O", 0.6654, 0.0886, 0.9744], ["O", 0.801, 0.6375, 0.775], ["O", 0.0529, 0.0304, 0.8509], ["Mg", 0.063, 0.176, 0.8192], ["O", 0.7783, 0.1583, 0.7008], ["O", 0.9399, 0.1136, 0.9453], ["Mg", 0.3149, 0.8049, 0.849]]}, "structure_after_r2scan": {"lattice_angstrom": [[12.012, 0.0, 0.0], [0.0, 12.012, 0.0], [0.0, 0.0, 34.59]], "sites_fractional": [["In", 0.0151, 0.0611, 0.4479], ["In", 0.242, 0.2375, 0.4297], ["In", 0.9942, 0.5207, 0.4431], ["In", 0.2109, 0.7585, 0.4309], ["In", 0.5077, 0.0221, 0.4348], ["In", 0.7287, 0.2526, 0.428], ["In", 0.5225, 0.5222, 0.4376], ["In", 0.7469, 0.7276, 0.4307], ["P", 0.1161, 0.3822, 0.3974], ["As", 0.3783, 0.1274, 0.3859], ["P", 0.1071, 0.8961, 0.39], ["As", 0.3701, 0.6333, 0.3969], ["P", 0.6178, 0.3892, 0.3886], ["As", 0.8764, 0.1297, 0.3939], ["P", 0.6228, 0.8749, 0.3957], ["As", 0.8822, 0.6199, 0.3871], ["In", 0.0052, 0.2543, 0.3488], ["In", 0.2424, 0.9965, 0.3468], ["In", 0.0098, 0.7567, 0.3468], ["In", 0.2467, 0.5006, 0.3505], ["In", 0.5067, 0.2543, 0.3455], ["In", 0.7467, 0.9968, 0.3495], ["In", 0.5011, 0.751, 0.3493], ["In", 0.7473, 0.5019, 0.3455], ["P", 0.125, 0.125, 0.3039], ["As", 0.375, 0.375, 0.3039], ["P", 0.125, 0.625, 0.3039], ["As", 0.375, 0.875, 0.3039], ["P", 0.625, 0.125, 0.3039], ["As", 0.875, 0.375, 0.3039], ["P", 0.625, 0.625, 0.3039], ["As", 0.875, 0.875, 0.3039], ["In", 0.004, 0.0, 0.2604], ["In", 0.246, 0.25, 0.2604], ["In", 0.004, 0.5, 0.2604], ["In", 0.246, 0.75, 0.2604], ["In", 0.504, 0.0, 0.2604], ["In", 0.746, 0.25, 0.2604], ["In", 0.504, 0.5, 0.2604], ["In", 0.746, 0.75, 0.2604], ["P", 0.125, 0.375, 0.217], ["As", 0.375, 0.125, 0.217], ["P", 0.125, 0.875, 0.217], ["As", 0.375, 0.625, 0.217], ["P", 0.625, 0.375, 0.217], ["As", 0.875, 0.125, 0.217], ["P", 0.625, 0.875, 0.217], ["As", 0.875, 0.625, 0.217], ["In", 0.004, 0.25, 0.1736], ["In", 0.246, 0.0, 0.1736], ["In", 0.004, 0.75, 0.1736], ["In", 0.246, 0.5, 0.1736], ["In", 0.504, 0.25, 0.1736], ["In", 0.746, 0.0, 0.1736], ["In", 0.504, 0.75, 0.1736], ["In", 0.746, 0.5, 0.1736], ["P", 0.125, 0.125, 0.1302], ["As", 0.375, 0.375, 0.1302], ["P", 0.125, 0.625, 0.1302], ["As", 0.375, 0.875, 0.1302], ["P", 0.625, 0.125, 0.1302], ["As", 0.875, 0.375, 0.1302], ["P", 0.625, 0.625, 0.1302], ["As", 0.875, 0.875, 0.1302], ["In", 0.0107, 0.9962, 0.0854], ["In", 0.249, 0.2437, 0.082], ["In", 0.0076, 0.4947, 0.0882], ["In", 0.2462, 0.7513, 0.0845], ["In", 0.4946, 0.0054, 0.0848], ["In", 0.7471, 0.2495, 0.0877], ["In", 0.5036, 0.4979, 0.0855], ["In", 0.7536, 0.7416, 0.0894], ["P", 0.1043, 0.3581, 0.0435], ["As", 0.3708, 0.1095, 0.0299], ["P", 0.1191, 0.8659, 0.037], ["As", 0.3736, 0.6218, 0.0403], ["P", 0.627, 0.368, 0.0421], ["As", 0.8841, 0.1323, 0.045], ["P", 0.623, 0.8636, 0.0508], ["As", 0.8858, 0.6251, 0.0459], ["In", 0.9691, 0.2517, 0.9874], ["In", 0.2376, 0.9525, 0.982], ["In", 0.9994, 0.7365, 0.9902], ["In", 0.2155, 0.4995, 0.0066], ["In", 0.5367, 0.2265, 0.995], ["In", 0.7553, 0.9858, 0.0143], ["In", 0.5302, 0.7299, 0.0027], ["In", 0.7626, 0.4927, 0.0042], ["Mg", 0.4195, 0.3872, 0.6436], ["O", 0.8735, 0.4577, 0.8158], ["Mg", 0.0742, 0.1361, 0.7377], ["Mg", 0.8262, 0.0569, 0.7802], ["O", 0.678, 0.8369, 0.8349], ["O", 0.3641, 0.5518, 0.6551], ["O", 0.5464, 0.8397, 0.9566], ["Mg", 0.4376, 0.5105, 0.7818], ["Mg", 0.6601, 0.1545, 0.8632], ["Mg", 0.0593, 0.7835, 0.5874], ["Mg", 0.9271, 0.0192, 0.5263], ["Mg", 0.98, 0.5875, 0.63], ["Mg", 0.4358, 0.5775, 0.5251], ["O", 0.591, 0.1689, 0.4538], ["O", 0.765, 0.6284, 0.5533], ["O", 0.6992, 0.8647, 0.6056], ["O", 0.487, 0.0607, 0.8201], ["Mg", 0.8973, 0.4111, 0.6749], ["O", 0.0484, 0.8115, 0.9289], ["O", 0.9877, 0.9466, 0.5719], ["O", 0.0809, 0.6648, 0.4591], ["Mg", 0.8681, 0.9059, 0.6067], ["Mg", 0.7763, 0.1462, 0.5899], ["O", 0.163, 0.0501, 0.782], ["Mg", 0.8842, 0.9999, 0.8517], ["O", 0.8535, 0.5709, 0.6671], ["O", 0.6562, 0.6191, 0.9787], ["O", 0.8514, 0.8721, 0.9815], ["O", 0.9093, 0.2588, 0.5826], ["O", 0.4685, 0.4967, 0.5744], ["O", 0.4257, 0.0854, 0.9206], ["O", 0.479, 0.9874, 0.5738], ["Mg", 0.2039, 0.7023, 0.776], ["O", 0.2477, 0.0673, 0.5405], ["O", 0.4632, 0.6056, 0.9241], ["Mg", 0.763, 0.0949, 0.9302], ["O", 0.4214, 0.7655, 0.7004], ["Mg", 0.7614, 0.7406, 0.963], ["O", 0.6219, 0.6192, 0.6238], ["Mg", 0.8839, 0.2446, 0.5223], ["O", 0.172, 0.319, 0.5566], ["Mg", 0.5013, 0.2545, 0.7993], ["O", 0.1146, 0.5978, 0.969], ["O", 0.5731, 0.7874, 0.7697], ["Mg", 0.6874, 0.7005, 0.5112], ["Mg", 0.6071, 0.0914, 0.7229], ["Mg", 0.6434, 0.343, 0.9079], ["Mg", 0.276, 0.0734, 0.9031], ["O", 0.5032, 0.2143, 0.7408], ["Mg", 0.5408, 0.7448, 0.826], ["O", 0.9076, 0.752, 0.6208], ["Mg", 0.9999, 0.3862, 0.8408], ["Mg", 0.1319, 0.292, 0.6723], ["Mg", 0.2123, 0.3437, 0.9252], ["Mg", 0.4271, 0.829, 0.7526], ["Mg", 0.1857, 0.9368, 0.7332], ["Mg", 0.6405, 0.654, 0.7459], ["O", 0.7536, 0.2345, 0.9034], ["Mg", 0.6241, 0.5548, 0.5704], ["O", 0.1285, 0.8132, 0.8442], ["O", 0.6745, 0.7198, 0.6961], ["Mg", 0.1745, 0.6828, 0.5107], ["O", 0.6788, 0.4863, 0.8848], ["O", 0.9463, 0.4969, 0.5819], ["Mg", 0.7557, 0.706, 0.6033], ["Mg", 0.9552, 0.9526, 0.9438], ["Mg", 0.2053, 0.5108, 0.6439], ["O", 0.0062, 0.1594, 0.5035], ["O", 0.2415, 0.6595, 0.882], ["O", 0.3665, 0.3688, 0.8005], ["Mg", 0.5772, 0.4424, 0.8411], ["Mg", 0.6881, 0.5052, 0.6625], ["Mg", 0.8153, 0.4016, 0.5883], ["O", 0.5474, 0.6989, 0.5406], ["O", 0.9722, 0.2445, 0.685], ["O", 0.0321, 0.711, 0.5368], ["Mg", 0.5511, 0.8376, 0.5766], ["O", 0.2579, 0.3534, 0.6446], ["O", 0.1474, 0.0246, 0.9339], ["Mg", 0.4204, 0.079, 0.5328], ["O", 0.4575, 0.8153, 0.8705], ["O", 0.1813, 0.0967, 0.4582], ["Mg", 0.4278, 0.2478, 0.901], ["O", 0.517, 0.2135, 0.528], ["Mg", 0.6774, 0.26, 0.6603], ["Mg", 0.9714, 0.7796, 0.4884], ["O", 0.5762, 0.95, 0.6844], ["O", 0.103, 0.5822, 0.8022], ["O", 0.7804, 0.3897, 0.7241], ["Mg", 0.5518, 0.7658, 0.6633], ["O", 0.0999, 0.8159, 0.7579], ["O", 0.7643, 0.2962, 0.4849], ["Mg", 0.4467, 0.6197, 0.6127], ["Mg", 0.7618, 0.4516, 0.776], ["O", 0.2503, 0.2224, 0.8887], ["Mg", 0.6259, 0.6084, 0.9183], ["Mg", 0.3969, 0.6038, 0.7084], ["O", 0.6851, 0.4062, 0.5531], ["Mg", 0.5793, 0.3745, 0.7296], ["O", 0.0262, 0.0048, 0.7109], ["O", 0.8372, 0.875, 0.7036], ["O", 0.6625, 0.5942, 0.4648], ["O", 0.4408, 0.7864, 0.6178], ["Mg", 0.054, 0.1528, 0.9046], ["O", 0.7545, 0.0741, 0.8295], ["Mg", 0.6762, 0.9965, 0.6423], ["Mg", 0.544, 0.0021, 0.9466], ["Mg", 0.2602, 0.2495, 0.6009], ["Mg", 0.921, 0.5921, 0.5392], ["O", 0.7737, 0.3727, 0.6396], ["O", 0.5206, 0.3235, 0.9445], ["O", 0.9567, 0.4679, 0.8912], ["O", 0.2773, 0.5661, 0.5191], ["O", 0.9037, 0.4944, 0.4926], ["Mg", 0.5272, 0.3409, 0.5642], ["Mg", 0.2075, 0.4578, 0.7846], ["Mg", 0.0919, 0.6617, 0.852], ["O", 0.0609, 0.299, 0.9393], ["O", 0.1357, 0.3338, 0.8136], ["O", 0.6118, 0.387, 0.7892], ["O", 0.6402, 0.1444, 0.6207], ["O", 0.2948, 0.4008, 0.9685], ["Mg", 0.1241, 0.9181, 0.8862], ["O", 0.3667, 0.9891, 0.7409], ["O", 0.4241, 0.2667, 0.6004], ["O", 0.7288, 0.7266, 0.9081], ["Mg", 0.8545, 0.2459, 0.727], ["Mg", 0.8091, 0.7758, 0.8111], ["O", 0.5294, 0.5368, 0.7354], ["O", 0.2967, 0.5713, 0.7552], ["Mg", 0.9618, 0.8778, 0.7397], ["Mg", 0.1674, 0.1916, 0.5144], ["O", 0.4159, 0.0078, 0.4828], ["O", 0.9139, 0.6808, 0.8484], ["Mg", 0.9681, 0.1717, 0.6311], ["O", 0.7864, 0.1087, 0.5353], ["Mg", 0.8302, 0.7262, 0.6798], ["Mg", 0.6623, 0.1755, 0.5072], ["O", 0.052, 0.4305, 0.6472], ["O", 0.3665, 0.046, 0.6431], ["O", 0.8502, 0.0506, 0.6322], ["Mg", 0.2578, 0.9744, 0.4898], ["Mg", 0.4614, 0.9859, 0.8708], ["Mg", 0.3541, 0.1514, 0.7299], ["Mg", 0.0757, 0.92, 0.8071], ["O", 0.9407, 0.1715, 0.7696], ["Mg", 0.3544, 0.9237, 0.6026], ["O", 0.4874, 0.5817, 0.8315], ["O", 0.29, 0.9698, 0.8614], ["Mg", 0.8999, 0.313, 0.9074], ["Mg", 0.3999, 0.932, 0.6854], ["O", 0.629, 0.0188, 0.8982], ["Mg", 0.8973, 0.7546, 0.9012], ["Mg", 0.6946, 0.8724, 0.8883], ["O", 0.2328, 0.9037, 0.6811], ["Mg", 0.742, 0.455, 0.4991], ["O", 0.4837, 0.4444, 0.4888], ["Mg", 0.1357, 0.0137, 0.5801], ["Mg", 0.8752, 0.0322, 0.6891], ["Mg", 0.6289, 0.9733, 0.8073], ["O", 0.3234, 0.8129, 0.7947], ["O", 0.548, 0.2811, 0.8615], ["O", 0.3457, 0.4138, 0.89], ["Mg", 0.262, 0.4108, 0.5221], ["O", 0.9811, 0.9346, 0.4832], ["O", 0.8688, 0.3955, 0.9687], ["Mg", 0.4827, 0.1199, 0.6121], ["O", 0.1295, 0.1431, 0.6209], ["O", 0.1325, 0.656, 0.6294], ["O", 0.9068, 0.9128, 0.7959], ["O", 0.1998, 0.8736, 0.5993], ["Mg", 0.2743, 0.325, 0.8447], ["O", 0.8085, 0.7691, 0.4832], ["O", 0.8954, 0.6514, 0.9511], ["Mg", 0.9387, 0.5945, 0.7962], ["O", 0.2085, 0.1763, 0.7059], ["O", 0.6903, 0.9994, 0.7572], ["O", 0.9794, 0.2424, 0.8646], ["O", 0.5642, 0.3765, 0.6722], ["Mg", 0.2246, 0.7796, 0.6466], ["O", 0.2935, 0.288, 0.4851], ["O", 0.8528, 0.9226, 0.8994], ["Mg", 0.3234, 0.9947, 0.8018], ["Mg", 0.1853, 0.7093, 0.9329], ["Mg", 0.4615, 0.2822, 0.4815], ["Mg", 0.0447, 0.3727, 0.5891], ["Mg", 0.2091, 0.0576, 0.6628], ["Mg", 0.4196, 0.4561, 0.9414], ["Mg", 0.6767, 0.868, 0.7246], ["O", 0.2956, 0.8184, 0.9507], ["Mg", 0.8296, 0.5375, 0.865], ["Mg", 0.4315, 0.77, 0.9236], ["Mg", 0.3767, 0.5704, 0.8747], ["Mg", 0.9774, 0.5106, 0.9449], ["O", 0.2372, 0.8163, 0.4856], ["O", 0.6524, 0.0913, 0.9773], ["O", 0.7888, 0.64, 0.7752], ["O", 0.0428, 0.0329, 0.8566], ["Mg", 0.0555, 0.1707, 0.8191], ["O", 0.7465, 0.1487, 0.6988], ["O", 0.9227, 0.1152, 0.9464], ["Mg", 0.2958, 0.805, 0.8504]]}, "definitions": "The barrier for holes is the channel's valence edge less the insulator's, and that for electrons is the insulator's conduction edge less the channel's. By our own rule, the glass's valence edge passes over one filled level for every 20 anions, which in oxides usually puts it 0.2 to 0.7 eV under the highest, and with nitrogen can put it further. Its conduction edge passes over up to as many empty levels that are spread over fewer than ten atoms.", "run_times": ["r²SCAN and HSE06 on the channel's crystal in our DFT code (8 atoms): 118 s on 16 vCPUs (AMD EPYC).", "melt, quench and vibrations of the glass with PET-MAD, 6 runs (132 atoms): 2,167 to 2,276 s each on 4 vCPUs (AMD EPYC).", "r²SCAN relaxation of the glass in our DFT code, 6 runs (132 atoms): 111 to 925 s each on 16 vCPUs (AMD EPYC, Intel Xeon).", "levels of the glass in our DFT code, once with HSE06 and twice with dielectric-dependent PBE0, 6 runs (132 atoms): 323 to 548 s each on 16 vCPUs (AMD EPYC).", "melt and quench of the insulator on the channel with PET-MAD, 10 runs (290 atoms): 1,223 to 3,472 s each on 16 vCPUs (AMD EPYC).", "r²SCAN relaxation of the stack in our DFT code, 10 runs (290 atoms): 247 to 987 s each on 16 vCPUs (AMD EPYC, Intel Xeon)."]}